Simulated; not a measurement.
{"formula": "WCr4Ir", "space_group": "F-43m", "property": "optical response and colour of a metal", "method": {"name": "r²SCAN", "program": "dft", "known_error": "In our tests on 21 metals, its reflectance near 633 nm missed the measured one by 4 percentage points in the median, but by 19 to 28 in copper, TiN and AuAl₂, and in an earlier test by 38 in VN."}, "notes": ["The spectrum is that of independent particles, without local fields or spin–orbit coupling. The free electrons' damping isn't calculated, but taken as 0.1 eV. The transitions between bands are smeared by 0.1 eV, and their lifetimes, which would smooth peaks and dips, are left out.", "A reflectance is a flat surface's at normal incidence, and the colour is that of its mirror reflection in daylight. They and ε are means over polarisations. The film is free-standing and has that mean ε, and the sunlight is AM1.5G. The sphere is far smaller than the wavelength, and a value for a range is a mean over photon energy.", "These are the figures of the magnetic order that is given, and can change much with that order. The plasma energy and colour can be far off if the moments are false. Its magnetic order, with its orbitals, has less symmetry than the structure, and so adds to any difference between polarisations. Domains, or warmth, would average that part out.", "The lowest plasmon is taken as the first energy at which ε₁ rises through zero with an ε₂ under 2, or under 5 if that zero is sharp. The strongest peak of energy loss can lie far higher. Over 8 eV ε₁ often grazes zero, so the plasmon can be many eV wide, and another zero could have counted. Its energy hasn't been tested against measurement.", "The remaining notes are on the crystal's structure and ground state.", "r²SCAN puts the magnetic metals Cr, Fe and Co too low in energy beside many of their compounds, so one that has been made can seem unstable, most of all where that element is among its competing phases."], "caution": "The crystal's structure or ground state is in some doubt; see the notes after the results.", "values": {"unscreened_plasma_energy_of_free_electrons_eV": 3.69, "least_unscreened_plasma_energy_over_polarisations_eV": 3.59, "lowest_plasmon_eV": 12.82, "interband_onset_eV": null, "reflectance_percent": {"450 nm": 61, "550 nm": 68, "633 nm": 69, "650 nm": 69}, "permittivity_at_633_nm": {"ε1": -7.0, "ε2": 49}, "interband_ε2": {"0.5 eV": 97, "0.75 eV": 80, "1 eV": 64, "1.25 eV": 57, "1.5 eV": 49, "2 eV": 47, "3 eV": 20, "5 eV": 19}, "plasmonic_quality_−ε1/ε2_at_633_nm": 0.14, "colour_CIELAB": {"L*": 86, "a*": -1, "b*": 6, "C*": 6}, "sunlight_absorbed_by_an_opaque_piece_percent": 33, "daylight_through_a_10_nm_film_percent": 10, "absorption_of_a_small_sphere_in_water_um2_per_um3": {"400 to 700 nm": 9.4, "700 to 1350 nm": 2.5}, "mean_interband_ε2_from_800_to_2500_nm": 68}, "structure": {"cell": {"a": 6.694}, "sites": [["W", "4a", 0, 0, 0], ["Cr", "16e", 0.6265, 0.6265, 0.6265], ["Ir", "4c", 0.25, 0.25, 0.25]], "relaxed_in": "r²SCAN", "starting_structure": "a calculated one from the Alexandria database"}, "ground_state": {"method": "r²SCAN", "program": "dft", "energy_above_hull_meV_per_atom": 259, "magnetic_order": "antiferromagnetic", "kind_of_order_is_decided_in_this_method": false}, "notes_on_the_results": {"notes": ["The free electrons' plasma energy is 3.69 eV (3.7 at 45° from c, 3.7 at 45° from b and 3.6 along a). The mean ε₁ first rises through zero at 0.40 eV, but with an ε₂ of 106 that is too damped to count as a plasmon. The lowest zero that is sharp, or has little loss, is the plasmon at 12.82 eV.", "The mean ε₂ of the transitions between bands is already over 1 at 0.3 eV, the lowest energy that is looked at, so no onset is given. A clear window, in which it stays under 1 just above the plasmon, is looked for only where the plasmon lies under 5 eV.", "The absorption of a small sphere of it in water has no strong, clear peak between 0.5 and 5 eV, but rises to 24 μm² per μm³ by 5 eV. The sphere's plasmon needs ε₁ near −3.5 and a small ε₂.", "The remaining notes are on the crystal's structure and ground state.", "The magnetic order is undecided, since the lowest states are too close to rank with confidence. DFT often gives a metal weak moments that the real one lacks, so this one's may not be real.", "In its magnetic order, a distortion strains the crystal by up to 0.3%, which is averaged out in the structure that is given."]}, "run_times": {"this_property": ["r²SCAN single point with independent-particle optics (6 atoms, 1,152 k-points, 576-point k-mesh for the optics, 100 bands, k·p interpolation between the k-points, spin-polarised): 3.2 min on 4 vCPUs (AMD EPYC)."]}}